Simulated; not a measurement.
{"subject": "a clean grain boundary", "material": "Au (fcc)", "boundary": "Σ41 (540)[001] symmetric tilt boundary", "method": "Plane-wave PAW DFT in our DFT code, at 0 K, without vibrations or spin–orbit coupling. The cell is a periodic bicrystal of 158 atoms, with two equivalent boundaries about 13 Å apart. r²SCAN relaxed its atoms (to 0.01 eV/Å, from a shaken start in place of the program's test for saddles) and its third vector, with the other two held at r²SCAN's bulk lattice. The boundary's energy is the bicrystal's excess over the perfect crystal, on the same k-points in the plane. The work of separation is the energy to part one boundary into two faces in the same repeat, so it has no plastic work and no larger reconstruction. The faces are as the cut leaves them, and may keep part of the boundary. r²SCAN relaxed the faces on a coarser mesh, and their energy is on the bicrystal's. The values in PBEsol and RPBE are single points on r²SCAN's structures, scaled evenly to each method's own bulk volume. The bicrystal's mesh has 34 k-points, a Gaussian smearing of 0.15 eV is extrapolated to none, and the smooth cutoff's middle is 450 eV in r²SCAN, 450 eV in PBEsol and 450 eV in RPBE. The search for lower electronic states was on for these energies.", "search": "Potentials only proposed the structures. 1,030 trials, many with annealing, varied the grains' slide and the boundary's number of atoms, in repeats of up to 2 coincidence cells. Most ran on the learned potential NEP89, and the learned potential PET-MAD ranked the best. The first two searches, which were independent, ended on the same energy. r²SCAN relaxed 7 candidates, and this is the lowest that ended soundly, or the simplest within 0.003 J/m² plus 0.7% of it. The cut is the weakest that the potential found among 122 flat and wavy ones, with the two weakest compared in r²SCAN.", "lab_check": "This sort missed its lab check, of clean boundaries in metals. The median of three of our higher-energy boundaries stood for a polycrystal. The energies were measured hot, and ours are at 0 K. Works of separation are unchecked.", "our_tests": "These are of samples from all our crystals. Of 62 boundaries searched again, about three times as long and from other seeds, 4 fell by 3 to 5% in energy and no other by over 1%. In 30, grains 1.7 times as thick changed the energy by 1.3% on average (at most 6.5%), and the excess volume by 0.03 Å (10% of its mean). Relaxing 13 again, with no symmetry and the program's own tolerances and test for saddles, left 12 within 0.5%, while one grain of the other transformed. On six, VASP's r²SCAN was within 3% of our DFT code's in the work of separation, and in the energy within 4%, or 0.003 J/m² for a twin of 0.02.", "doubts": ["Some of these results are doubtful; see the notes after them."], "geometry": {"relation": "The upper grain is the lower one turned by 180° about the boundary's normal.", "disorientation_deg": 12.7, "lower_grain's_directions": {"x": "[001]", "y": "[4-50]"}, "r²SCAN_lattice_constants_A": [4.124, 4.124, 4.124], "in_series": ["symmetric tilt about [001], at 77.3° (the tilt angle, which is 0° on (100))"]}, "boundary_energy_J_m2": {"r²SCAN": 0.249, "PBEsol": 0.332, "RPBE": 0.211}, "work_of_separation_J_m2": {"r²SCAN": 1.9, "PBEsol": 2.16, "RPBE": 1.12}, "agreement": "The methods agree on the sign of the boundary's energy, and span 49% of r²SCAN's value. The methods agree on the sign of the work of separation, and span 55% of r²SCAN's value.", "r²SCAN_plain_faces": {"about": "r²SCAN relaxed the perfect crystal's slab, 14 Å thick or more and in its smallest repeat, at the flat cut on this plane that the potential found weakest. Where the grains' planes differ, it's the mean of their two slabs. The work to those faces is the work of that cleaving less the boundary's energy.", "work_of_cleaving_the_perfect_crystal_J_m2": 2.22, "work_of_separation_to_those_faces_J_m2": 1.97}, "r²SCAN_form": {"about": "A bond joins atoms within 3.52 Å. An atom is disturbed if its nearest shells, of twelve or more atoms, lie, as a root mean square, over a tenth of the shortest bond from their places in either grain. A hole's radius is the distance from its middle to the nearest nucleus. Counts are for one boundary.", "excess_volume_A3_per_A2": 0.18, "repeat_in_coincidence_cells": 2, "repeat's_area_A2": 108.9, "the_boundary's_plane_is": "a mirror", "disturbed_atoms_per_nm2": 23.0, "net_bonds_missing_per_nm2": 7.3, "bonds_cut_in_separation_per_nm2": 46.8, "shortest_distances_A": {"bicrystal": {"Au–Au": 2.69}, "bulk": {"Au–Au": 2.92}}, "roomiest_hole's_radius_A": {"bicrystal": 2.29, "bulk": 2.06}}, "r²SCAN_sites": {"about": "The 12 most disturbed of the boundary's unlike sites, and then the bulk's.", "columns": ["element", "height_over_the_boundary_A", "in_each_repeat", "bonds", "shortest_bond_A", "mean_bond_A", "voronoi_volume_A3", "bader_charge_e"], "rows": [["Au", 0.0, 1, 11, 2.77, 3.02, 19.9, 0.02], ["Au", 0.0, 1, 11, 2.77, 3.02, 19.9, 0.02], ["Au", 0.0, 1, 11, 2.69, 2.92, 17.8, -0.03], ["Au", 2.67, 2, 10, 2.69, 2.83, 17.2, -0.03], ["Au", 2.36, 2, 11, 2.78, 2.9, 17.9, 0.0], ["Au", 1.36, 2, 11, 2.71, 2.89, 17.7, -0.02], ["Au", 1.36, 2, 11, 2.71, 2.89, 17.7, -0.02], ["Au", 0.0, 1, 11, 2.81, 2.91, 18.5, 0.0], ["Au", 0.0, 1, 12, 2.89, 2.98, 18.7, 0.01], ["Au", 0.0, 1, 12, 2.89, 2.98, 18.7, 0.0], ["Au", 1.58, 2, 13, 2.88, 3.06, 19.4, 0.02], ["Au", 1.66, 2, 12, 2.85, 2.95, 18.0, 0.0], ["Au", "bulk", null, 12, 2.92, 2.92, 17.5, 0.0]]}, "r²SCAN_other_forms": [{"repeat_in_coincidence_cells": 1, "boundary_energy_J_m2": 0.258, "excess_volume_A3_per_A2": 0.12}, {"repeat_in_coincidence_cells": 2, "boundary_energy_J_m2": 0.263, "excess_volume_A3_per_A2": 0.14}], "r²SCAN_structure": {"about": "The relaxed bicrystal, in Cartesian Å. One boundary lies at z = 12.91, and the other at about 0.", "cell": [[8.249, 0.0, 0.0], [2.062, 13.205, 0.0], [0.0, 0.0, 25.814]], "atoms": ["Au 3.06 4.47 0.00", "Au 5.15 11.45 0.00", "Au 7.22 1.34 0.00", "Au 7.24 4.46 0.00", "Au 3.08 1.34 0.00", "Au 9.28 8.18 0.00", "Au 3.70 7.42 0.00", "Au 6.61 7.41 0.00", "Au 9.28 11.51 0.00", "Au 3.06 9.95 1.36", "Au 7.24 9.95 1.36", "Au 7.20 12.97 1.41", "Au 3.10 12.98 1.41", "Au 1.03 2.81 1.42", "Au 5.15 2.75 1.42", "Au 1.02 5.77 1.58", "Au 5.15 5.61 1.66", "Au 5.15 8.41 2.36", "Au 9.28 8.46 2.67", "Au 5.15 11.36 2.81", "Au 9.28 11.42 2.84", "Au 7.22 1.14 2.85", "Au 3.08 1.14 2.85", "Au 3.07 4.06 2.95", "Au 7.23 4.06 2.95", "Au 7.18 6.85 3.45", "Au 3.12 6.84 3.45", "Au 3.12 9.76 4.16", "Au 7.19 9.76 4.16", "Au 7.20 12.72 4.29", "Au 3.10 12.72 4.29", "Au 5.15 2.44 4.33", "Au 1.03 2.46 4.33", "Au 1.03 5.36 4.61", "Au 5.15 5.31 4.67", "Au 5.16 8.15 5.28", "Au 9.28 8.17 5.43", "Au 9.28 11.09 5.68", "Au 5.15 11.08 5.69", "Au 7.22 0.82 5.73", "Au 3.09 0.83 5.74", "Au 7.21 3.74 5.88", "Au 3.10 3.75 5.88", "Au 7.19 6.60 6.45", "Au 3.12 6.60 6.45", "Au 7.22 9.46 7.02", "Au 3.10 9.46 7.03", "Au 7.22 12.38 7.16", "Au 3.09 12.39 7.17", "Au 5.16 2.12 7.22", "Au 1.03 2.12 7.22", "Au 1.03 5.03 7.48", "Au 5.16 5.05 7.62", "Au 5.16 7.89 8.24", "Au 9.28 7.84 8.30", "Au 9.28 10.74 8.58", "Au 5.16 10.76 8.58", "Au 7.21 0.49 8.62", "Au 3.11 0.49 8.62", "Au 7.19 3.44 8.74", "Au 3.12 3.44 8.74", "Au 7.19 6.36 9.46", "Au 3.13 6.36 9.46", "Au 7.24 9.15 9.96", "Au 3.08 9.15 9.96", "Au 7.23 12.07 10.05", "Au 3.09 12.06 10.06", "Au 1.03 1.79 10.07", "Au 5.16 1.84 10.10", "Au 1.04 4.74 10.23", "Au 5.16 4.79 10.55", "Au 5.16 7.59 11.24", "Au 9.29 7.44 11.32", "Au 5.16 10.45 11.49", "Au 9.28 10.40 11.49", "Au 3.11 0.23 11.49", "Au 7.21 0.23 11.49", "Au 7.25 3.25 11.55", "Au 3.07 3.25 11.55", "Au 1.04 1.70 12.91", "Au 7.25 8.74 12.91", "Au 5.16 1.75 12.91", "Au 3.09 11.87 12.91", "Au 3.07 8.75 12.91", "Au 7.23 11.87 12.91", "Au 1.03 5.03 12.91", "Au 6.61 5.79 12.91", "Au 3.70 5.79 12.91", "Au 7.25 3.25 14.26", "Au 3.07 3.25 14.26", "Au 3.11 0.23 14.32", "Au 7.21 0.23 14.32", "Au 9.28 10.40 14.32", "Au 5.16 10.45 14.33", "Au 9.29 7.44 14.49", "Au 5.16 7.59 14.57", "Au 5.16 4.79 15.26", "Au 1.04 4.74 15.58", "Au 5.16 1.84 15.72", "Au 1.03 1.79 15.75", "Au 3.09 12.06 15.76", "Au 7.23 12.07 15.76", "Au 7.24 9.15 15.86", "Au 3.08 9.15 15.86", "Au 3.13 6.36 16.35", "Au 7.19 6.36 16.35", "Au 7.19 3.44 17.07", "Au 3.12 3.44 17.07", "Au 3.11 0.49 17.19", "Au 7.21 0.49 17.19", "Au 5.16 10.76 17.23", "Au 9.28 10.74 17.24", "Au 9.28 7.84 17.52", "Au 5.16 7.89 17.58", "Au 5.16 5.05 18.19", "Au 1.03 5.03 18.34", "Au 1.03 2.12 18.59", "Au 5.16 2.12 18.60", "Au 3.09 12.39 18.64", "Au 7.22 12.38 18.65", "Au 3.10 9.46 18.79", "Au 7.22 9.46 18.79", "Au 3.12 6.60 19.36", "Au 7.19 6.60 19.36", "Au 3.10 3.75 19.93", "Au 7.21 3.74 19.93", "Au 3.09 0.83 20.07", "Au 7.22 0.82 20.08", "Au 5.15 11.08 20.12", "Au 9.28 11.09 20.13", "Au 9.28 8.17 20.38", "Au 5.16 8.15 20.53", "Au 5.15 5.31 21.15", "Au 1.03 5.36 21.20", "Au 1.03 2.46 21.49", "Au 5.15 2.44 21.49", "Au 3.10 12.72 21.53", "Au 7.20 12.72 21.53", "Au 7.19 9.76 21.65", "Au 3.12 9.76 21.65", "Au 3.12 6.84 22.37", "Au 7.18 6.85 22.37", "Au 3.07 4.06 22.87", "Au 7.23 4.06 22.87", "Au 3.08 1.14 22.96", "Au 7.22 1.14 22.96", "Au 9.28 11.42 22.98", "Au 5.15 11.36 23.00", "Au 9.28 8.46 23.14", "Au 5.15 8.41 23.46", "Au 5.15 5.61 24.15", "Au 1.02 5.77 24.23", "Au 5.15 2.75 24.40", "Au 1.03 2.81 24.40", "Au 7.20 12.97 24.40", "Au 3.10 12.98 24.40", "Au 3.06 9.95 24.46", "Au 7.24 9.95 24.46"]}, "notes_on_the_results": {"doubts": ["The grains are distorted even in their middles (an atom's neighbours lie up to 0.24 Å from their places), so the two boundaries interact. ", "Its other forms may differ from it only in their grains' thickness.", "So small an energy is sensitive to the k-points. "]}, "run_times": ["search for the boundary's low forms, on the learned potential NEP89 (in LAMMPS) and the learned potential PET-MAD, 2 runs: 317 to 423 s each on 16 vCPUs (AMD EPYC, Intel Xeon).", "r²SCAN relaxation of the bulk, in our DFT code (1 atoms): 11 s on 16 vCPUs (AMD EPYC).", "r²SCAN relaxation of one form of the boundary, with single points of it and of the perfect crystal, in our DFT code, 2 runs (158 to 160 atoms): 537 to 757 s each on 32 vCPUs (AMD EPYC 9755, Intel Xeon).", "r²SCAN relaxation of one form of the boundary, with single points of it and of the perfect crystal, in our DFT code, 3 runs (78 to 80 atoms): 297 to 750 s each on 16 vCPUs (AMD EPYC, Intel Xeon).", "r²SCAN relaxation of one form of the boundary, with single points of it and of the perfect crystal, in our DFT code, 2 runs (156 to 162 atoms): 31 to 35 s each on one H100.", "r²SCAN single points of the bicrystal and the perfect crystal, in our DFT code, 3 runs (80 to 162 atoms): 51 to 61 s each on one H100.", "search for the weakest cut, on the learned potential PET-MAD (158 atoms): 137 s on 16 vCPUs (AMD EPYC).", "r²SCAN relaxation and single point of the cleaved cell, in our DFT code, 3 runs (44 to 158 atoms): 25 to 89 s each on one H100.", "PBEsol relaxation of the bulk, in our DFT code (1 atoms): 11 s on 16 vCPUs (AMD EPYC).", "PBEsol single points of the bicrystal and the perfect crystal, in our DFT code (158 atoms): 30 s on one H100.", "PBEsol single point of the cleaved cell, in our DFT code (158 atoms): 44 s on one H100.", "RPBE relaxation of the bulk, in our DFT code (1 atoms): 11 s on 16 vCPUs (AMD EPYC).", "RPBE single points of the bicrystal and the perfect crystal, in our DFT code (158 atoms): 36 s on one H100.", "RPBE single point of the cleaved cell, in our DFT code (158 atoms): 36 s on one H100.", "search for the perfect crystal's weakest flat cut, on the learned potential PET-MAD (44 atoms): 39 s on 8 vCPUs (AMD EPYC)."]}